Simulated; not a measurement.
{"formula": "MgGeN2", "space_group": "I-42d", "property": "point defect", "of": {"defect": "N vacancy"}, "method": {"name": "r²SCAN supercell at one k-point, searched from several starting structures in PBEsol, corrected for its size, and set against HSE06's band edges", "program": "VASP 6.6.1, with our DFT code for the band edges and the permittivity, and pydefect 0.10.1 for the correction", "known_error": "Seven anion vacancies' levels were 0.6 eV from measured ones on average; formation energies were 0.5 eV off for Schottky and Frenkel pairs, nearly all in halides, and a like calculation of neutral oxygen vacancies was 0.8 eV off."}, "notes": ["Charges from +3 to −1 were calculated, in a supercell of 80 atoms whose images lie 9.8 Å apart. There, at one mean-value k-point, away from Γ, VASP relaxed eleven defect structures with PBEsol, and then, with r²SCAN, the best at each charge that the defect held. A relaxation stops, often at its first step in the second functional, once it is predicted to gain under 4 meV more in the first or 8 meV in the second, and that gain is counted. One that runs out of steps may have up to 50 meV left. The size correction (after Kumagai and Oba) uses a static permittivity of 8.3 to 9.7 by axis.", "The remaining notes are on the crystal's structure and ground state.", "The gap in r²SCAN is typically 20 to 30% too narrow, by our tests."], "caution": "Some of these results are doubtful; see the notes after them.", "values": {"host_band_gap_eV": 3.96, "stable_charges": [3, 2, 1, 0, -1], "transition_levels": [{"charges": "+3/+2", "above_valence_band_eV": 0.28, "below_conduction_band_eV": 3.68}, {"charges": "+2/+1", "above_valence_band_eV": 0.43, "below_conduction_band_eV": 3.53}, {"charges": "+1/0", "above_valence_band_eV": 2.71, "below_conduction_band_eV": 1.25}, {"charges": "0/-1", "above_valence_band_eV": 3.28, "below_conduction_band_eV": 0.68}], "formation_energy_with_fermi_level_at_valence_band_top_eV": {"+3": -1.02, "+2": -0.74, "+1": -0.31, "0": 2.4, "-1": 5.68}, "formation_energy_with_fermi_level_in_mid_gap_eV": 1.67, "growth_for_these_energies": {"chemical_potentials_from_elements_at_0_K_eV": {"N": -0.97}, "in_equilibrium_with": ["elemental Ge", "solid Mg₃N₂ from the Materials Project"]}, "unpaired_electrons": {"+3": 0, "+2": 1, "+1": 0, "0": 1, "-1": 0}, "capture_of_a_carrier": {"charge_before": 0, "captures": "hole", "zero_phonon_line_eV": 2.71, "relaxation_energy_eV": 0.65, "mean_phonon_energy_meV": 60, "huang_rhys_factor": 10.8, "classical_barrier_to_nonradiative_capture_eV": 1.64, "emission_peak_if_radiative_eV": 2.06, "emission_width_at_300_K_eV": 0.51}}, "structure": {"cell": {"a": 4.681, "c": 8.559}, "sites": [["Mg", "4a", 0, 0, 0], ["Ge", "4b", 0, 0, 0.5], ["N", "8d", 0.2889, 0.25, 0.125]], "relaxed_in": "r²SCAN", "starting_structure": "a calculated one from the Alexandria database"}, "ground_state": {"method": "r²SCAN", "program": "our DFT code", "energy_above_hull_meV_per_atom": 27, "magnetic_order": "none"}, "notes_on_the_results": {"notes": ["Aligned by the mean electrostatic potential, HSE06's valence-band top lies 0.58 eV below r²SCAN's, and its conduction-band bottom 0.17 eV above r²SCAN's, whose gap is 3.21 eV with the supercell's settings. Unless it is said below, a deep level stays put while those edges move, so its depth changes by that edge's shift.", "At a charge of +3, its 2 nearest Ge (at first 1.87 Å away) move about 0.45 Å outwards, and its 2 nearest Mg (at first 2.08 Å away) move about 0.3 Å outwards. At a charge of +2, with one unpaired electron and 73% of the atoms' spin on two Ge and five N, its 2 nearest Ge (at first 1.87 Å away) move about 0.2 Å outwards, and its 2 nearest Mg (at first 2.08 Å away) move about 0.2 Å outwards. At a charge of +1, its 2 nearest Ge (at first 1.87 Å away) move about 0.05 Å inwards, and its 2 nearest Mg (at first 2.08 Å away) move about 0.1 Å outwards. At a charge of 0, with one unpaired electron and 74% of the atoms' spin on two Ge and two N, its 2 nearest Ge (at first 1.87 Å away) move about 0.05 Å inwards, and its 2 nearest Mg (at first 2.08 Å away) move by under 0.05 Å on average. At a charge of −1, its 2 nearest Ge (at first 1.87 Å away) move about 0.05 Å inwards, and its 2 nearest Mg (at first 2.08 Å away) move about 0.1 Å inwards.", "By these energies the crystal can't form from N₂ at 1000 K and 1 bar (−1.03 eV for N), so the growth that needs the least of that gas is taken, whether or not it is the best.", "At a charge of 0 the defect can capture a hole from the valence-band top, which frees 2.71 eV. The atoms then move, by 2.4 amu^½ Å in mass-weighted distance, and give 0.65 eV to phonons, so the emission peaks at 2.06 eV. Of that relaxation, 0.18 eV is the correction for the cell's size, mostly for the ions' polarisation beyond it. The motion and its forces are only those within the cell. By the forces that set off that motion, the phonons' mean energy is 60 meV, and so the Huang–Rhys factor is 11. That makes the band 0.47 eV wide at half its height in the cold, and 0.51 eV at 300 K. The two states' parabolas cross 1.6 eV up, which is the classical barrier to capture without light. Any error in HSE06's gap passes into these energies. Stiff modes rule the phonons' mean energy, so the Huang–Rhys factor is a lower bound. In our tests in GaN, this method's emission peaks were 0.15 to 0.9 eV too low.", "That near the valence-band top, and at so high a charge, (+3/+2) may not lie in the gap at all, given the error of the correction for the cell's size.", "With the Fermi level less than 0.37 eV above the valence-band top its energy is below zero, so it would form until it had pushed the Fermi level back.", "The size correction reaches 1.7 eV, so the energy at a charge of +3 is less sure. The level (+3/+2) lies inside r²SCAN's own valence band, and would leave the gap if it moved with that edge to HSE06's. The level (+2/+1) lies inside r²SCAN's own valence band, and would leave the gap if it moved with that edge to HSE06's. The charge +2 is stable by only 0.08 eV, which is within this method's error, so it may not be stable at all. HSE06 often makes so wide a gap too narrow, by a few tenths of an eV or, in the widest, by over 2 eV, so levels may lie further from one edge or both than is given, and one just inside the true gap may be missed. The edges' error also passes into the formation energies of charged states, and of those with a shallow or localised carrier.", "The remaining notes are on the crystal's structure and ground state.", "The crystal lies 27 meV per atom above another structure of this formula, one from the Materials Project in space group Pna2_1."]}, "run_times": {"this_property": ["Our DFT code, r²SCAN single point (8 atoms, 5×5×5 k-mesh): 5 s on 4 vCPUs (AMD EPYC).", "Our DFT code, HSE06 single point with band energies (8 atoms, 75 k-points, bands at 2 k-points): 18 s on 16 vCPUs (AMD EPYC).", "Our DFT code, r²SCAN single point with band energies (8 atoms, 6×6×6 k-mesh, bands at 4 k-points): 6 s on 4 vCPUs (AMD EPYC).", "Our DFT code, r²SCAN DFPT Γ-point phonons, permittivity and Born charges with their ground state (8 atoms, 5×5×5 k-mesh, further k-points of its own for the field's response): 35 s on 4 vCPUs (AMD EPYC).", "pydefect, finite-size charge corrections, 14 runs: 2 s each on 4 vCPUs (Intel Xeon), summing to 28 s.", "Its runs, timed or not, include those on the perfect crystal, and any on an element, but not those behind its hull of competing phases."]}}